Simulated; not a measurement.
{"formula": "C24H12Cl4FeO10S8", "space_group": "C2/m", "property": "electric field gradients and quadrupole couplings", "method": {"name": "r²SCAN+rVV10", "program": "dft", "known_error": "In our tests on 74 crystals, none a known magnet or with a U, 83 quadrupole couplings lay typically 10% from the measured ones, but small ones can be far off, and in four salts with nearly degenerate d orbitals Fe's Mössbauer splittings were mostly 1.6 to 3 times too large."}, "notes": ["The gradients are for atoms at rest. Vzz is the tensor's principal value of largest size. A coupling is the size of eQVzz/h, for the isotope's tabulated quadrupole moment Q (Stone, IAEA, INDC(NDS)-0833, 2021). A site's number counts its element's sites in the structure's order.", "The gradients are those of the magnetic state, whose order, uneven filling of the orbitals or slight distortion can give a site a gradient or an asymmetry that the structure's symmetry forbids. Where it makes a site's atoms differ, the largest is given. An NQR line leaves out the hyperfine field of that order, which would split it.", "Our tests had no ²H. Where water or a CH₃, NH₃ or NH₄ group turns, a measured coupling is an average, and can be far smaller.", "The remaining notes are on the crystal's structure and ground state.", "Without a U, r²SCAN+rVV10 can turn an insulating salt or complex with moments into a metal.", "r²SCAN+rVV10 can give a metal moments that are too large, or that the real one lacks, and can choose the wrong order."], "caution": "Some of these results are doubtful; see the notes after them.", "values": {"sites": {"Fe": {"Vzz_1e21_V_per_m2": 11.9, "asymmetry": 0.52}, "H1": {"Vzz_1e21_V_per_m2": 3.04, "asymmetry": 0.14, "isotope": "2H", "quadrupole_coupling_size_MHz": 0.21, "highest_NQR_line_MHz": 0.165}, "H2": {"Vzz_1e21_V_per_m2": 2.73, "asymmetry": 0.09, "isotope": "2H", "quadrupole_coupling_size_MHz": 0.189, "highest_NQR_line_MHz": 0.146}, "H3": {"Vzz_1e21_V_per_m2": 2.8, "asymmetry": 0.09, "isotope": "2H", "quadrupole_coupling_size_MHz": 0.194, "highest_NQR_line_MHz": 0.15}, "C1": {"Vzz_1e21_V_per_m2": 1.8, "asymmetry": 0.17}, "C2": {"Vzz_1e21_V_per_m2": 1.79, "asymmetry": 0.18}, "C3": {"Vzz_1e21_V_per_m2": 2.85, "asymmetry": 0.85}, "C4": {"Vzz_1e21_V_per_m2": 3.51, "asymmetry": 0.36}, "C5": {"Vzz_1e21_V_per_m2": 3.95, "asymmetry": 0.05}, "C6": {"Vzz_1e21_V_per_m2": -2.69, "asymmetry": 0.08}, "C7": {"Vzz_1e21_V_per_m2": -2.83, "asymmetry": 0.07}, "O1": {"Vzz_1e21_V_per_m2": -13.2, "asymmetry": 0.62, "isotope": "17O", "quadrupole_coupling_size_MHz": 8.16, "highest_NQR_line_MHz": 2.3}, "O2": {"Vzz_1e21_V_per_m2": -11.8, "asymmetry": 0.79, "isotope": "17O", "quadrupole_coupling_size_MHz": 7.33, "highest_NQR_line_MHz": 2.01}, "O3": {"Vzz_1e21_V_per_m2": -15.4, "asymmetry": 0.18, "isotope": "17O", "quadrupole_coupling_size_MHz": 9.55, "highest_NQR_line_MHz": 2.85}, "S1": {"Vzz_1e21_V_per_m2": 18.2, "asymmetry": 0.69, "isotope": "33S", "quadrupole_coupling_size_MHz": 30.5, "highest_NQR_line_MHz": 16.4}, "S2": {"Vzz_1e21_V_per_m2": 18.3, "asymmetry": 0.69, "isotope": "33S", "quadrupole_coupling_size_MHz": 30.6, "highest_NQR_line_MHz": 16.5}, "Cl": {"Vzz_1e21_V_per_m2": 35.8, "asymmetry": 0.08, "Vzz_axis": "towards a neighbouring C", "isotope": "35Cl", "quadrupole_coupling_size_MHz": 70.7, "highest_NQR_line_MHz": 35.4}}}, "structure": {"cell": {"a": 7.079, "b": 16.928, "c": 13.506, "beta": 101.53}, "sites": [["Fe", "2a", 0, 0, 0], ["H", "8j", 0.1257, 0.4523, 0.9566], ["H", "8j", 0.1756, 0.4231, 0.7841], ["H", "8j", 0.2102, 0.076, 0.7981], ["C", "4i", 0.2379, 0, 0.5538], ["C", "4i", 0.2621, 0, 0.4547], ["C", "8j", 0.0051, 0.1608, 0.9448], ["C", "8j", 0.0121, 0.3049, 0.9446], ["C", "8j", 0.0154, 0.2317, 0.8949], ["C", "8j", 0.1963, 0.4603, 0.7219], ["C", "8j", 0.2187, 0.0397, 0.7334], ["O", "4i", 0.2955, 0, 0.0229], ["O", "8j", 0.0061, 0.0926, 0.9053], ["O", "8j", 0.0268, 0.3699, 0.9039], ["S", "8j", 0.2241, 0.4139, 0.6123], ["S", "8j", 0.2251, 0.0863, 0.621], ["Cl", "8j", 0.0351, 0.2318, 0.7693]], "relaxed_in": "r²SCAN+rVV10", "starting_structure": "a measured one from the Crystallography Open Database"}, "ground_state": {"method": "r²SCAN+rVV10", "program": "dft", "energy_above_hull_meV_per_atom": 302, "magnetic_order": "ferromagnetic", "kind_of_order_is_decided_in_this_method": false}, "notes_on_the_results": {"notes": ["By Löwdin's projections, Cl's p orbital along the axis of Vzz holds 1.28 electrons, and the two across it 1.94 each on average. These counts move charge from anions to cations, so they compare only between sites with like neighbours, and to about 0.03 electron. In our tests such counts followed large changes of a gradient, but not always those of about 10%.", "At Fe, H1, H2, H3, C1, C2, C3, C4, C5, C6, C7, O1, O2, O3, S1 and S2, a coarser mesh of k-points may change the gradient by up to a quarter, or by 0.04 × 10²¹ V/m² where it is small.", "Where the asymmetry is near 1, Vzz's sign and axis say little.", "The remaining notes are on the crystal's structure and ground state.", "The magnetic order is undecided, since the lowest states are too close to rank with confidence.", "The ground state's Fermi level lies about 1.1 eV below a gap of about 0.8 eV, with 8 holes between them for every 59 atoms."]}, "run_times": {"this_property": ["r²SCAN+rVV10 single point with electric field gradients, 2 runs (59 atoms, spin-polarised): 1.8 min (75 k-points) and 2.7 min (144 k-points) on 16 vCPUs (AMD EPYC).", "r²SCAN+rVV10 single point (59 atoms, 160 k-points, spin-polarised): 9.2 min on 16 vCPUs (Intel Xeon).", "Together these used 3.6 vCPU-hours."]}}